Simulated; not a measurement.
{"step": "CF* → C* + F*", "face": "Ru(0001)", "about": "Part of a network of reactions for the thermal atomic layer deposition of Ru on itself. The slab was cut from the crystal at rev-vdW-DF2's lattice (a = 2.711, c = 4.276 Å), and is 6.4 Å thick, with its lowest 50% of atoms held. In rev-vdW-DF2's tests of this slab with Cl, CO and an adatom, a finer k-mesh than the energies' moved an energy of adsorption by up to 0.01 eV (0.5%), a wider cell (where the site was the same) by 0.01 eV (0.6%), and more held layers by 0.07 eV (3.3%), where the percentages are of those energies' mean size.", "method": "Plane-wave PAW DFT in our DFT code. rev-vdW-DF2 made the structures and vibrations, from starts that learned potentials proposed, and r²SCAN+rVV10, optB88-vdW and RPBE are single points on those structures. optB88-vdW is close kin to rev-vdW-DF2, so their agreement shows little, and RPBE has no dispersion, so it binds large fragments too weakly. A star marks what is adsorbed. Each fragment is alone in its cell on a clean face, where a film that grows is crowded and rough. Energies are electronic, with no zero-point energy unless they say so. The slab is Ru64, with its lowest 32 atoms held, in a cell of 1.02 nm² by 22.5 Å, with a dipole correction. Its k-mesh is 2×2 shifted for structures and 3×3 shifted for energies, which are extrapolated from a Gaussian smearing of 0.2 eV. Each energy had a search for lower electronic states. rev-vdW-DF2's also tested for a magnet, and the other methods have spin only where it found one. Wavenumbers are with the slab held still, so by the reduced mass the stretch of a bond to one of its atoms is too low, by up to about half where that atom is much the lighter. Reactants and products are each at their lowest found, and apart, from runs that aren't among those timed here. Atoms count as bonded within 1.22 times the sum of their covalent radii plus 0.1 Å, and hollows of different stacking aren't told apart.", "search": "The learned potential PET-MAD began 18 scans and 40 guesses with the bonds half made, and refined the lowest, which it also tried at 24 other places. Another learned potential climbed from 32 copies of the lowest tops. DFT tried 1 of the lowest paths, and a lower one may exist. Moves between sites and conformers are taken to be faster than the step. One calculator jumped between all these structures, which is the likely cause of any warning on its trajectory's energy.", "known_errors": ["Against 15 barriers of small molecules on Ru, Rh, Ir and NiAl, derived from measurements (three are those of functionals that match molecular beams, one of them RPBE), the mean absolute error was 0.41 eV (46% of the mean size) in rev-vdW-DF2, 0.50 (55%) in r²SCAN+rVV10, 0.35 (39%) in optB88-vdW and 0.16 (18%) in RPBE. On average rev-vdW-DF2 put the 7 from the gas 0.56 eV (77%) too low, the 5 splittings on the surface 0.29 eV (31%) too low and the 3 recombinations 0.28 eV (22%) too high. In rev-vdW-DF2, 29 differences between them of over 0.2 eV (0.87 on average) were 58% off, and 86% had the right sign. So rev-vdW-DF2 missed our pass mark (0.2 eV and 25%, with differences under 50% off and 85% right in sign). RPBE met it. Trends between faces are barely tested. No measured case had a halogen, a precursor or a large ligand, or was on Mo or a silicide.", "A random 162 steps were searched again on PET-MAD alone, about three times as hard and from another seed. In rev-vdW-DF2 its top was over 0.1 eV lower (about 14% of a typical barrier) in 24, and that much higher in 11. Only 10 of the lower ones were converged saddles that lead to the products, and those were at most 0.5 eV lower.", "As a test of the program alone, VASP made r²SCAN+rVV10 single points on the same structures for 1099 steps of smaller fragments without spin. Its barriers differed from our DFT code's by a mean 0.004 eV (0.6% of their mean size), and by at most 0.03."], "outcome": "The top is a saddle that was converged on DFT's forces, with a negative curvature along its mode. DFT relaxations from its two sides gave the structures before and after it. Those could stop at 0.05 eV/Å, so either may be a shelf and no true minimum.", "top_above_the_reactants_eV": {"rev-vdW-DF2": 0.97, "r²SCAN+rVV10": 0.96, "optB88-vdW": 0.95, "RPBE": 1.04, "range": "0.09 eV, 9% of their mean size (0.02 eV without RPBE)"}, "reaction_energy_eV": {"rev-vdW-DF2": -0.33, "r²SCAN+rVV10": -0.53, "optB88-vdW": -0.36, "RPBE": -0.17, "range": "0.36 eV, 104% of their mean size (0.20 eV without RPBE)", "signs": "agree"}, "rates": {"about": "By transition-state theory, at kT/h over the highest in free energy of the top and the two sides, with no tunnelling, diffusion or count of equivalent paths. Where two fragments meet, a constant is per site, and is to be multiplied by both coverages. The adsorbate's atoms vibrate harmonically on a rigid slab, with imaginary modes and those under 50 cm⁻¹ raised to that, which understates the entropy of what is loosely bound.", "°C": [200, 300, 400], "forward": {"rev-vdW-DF2_zero_point_change_to_the_top_eV": -0.05, "rev-vdW-DF2_prefactor_over_the_top_at_300_°C_per_s": "6.3e+12", "log10_rate_constant_per_s": {"rev-vdW-DF2": [2.9, 4.6, 5.9], "r²SCAN+rVV10": [3.1, 4.8, 6.0], "optB88-vdW": [3.1, 4.8, 6.0], "RPBE": [2.1, 4.0, 5.4], "range": [1.0, 0.8, 0.6], "range_without_RPBE": [0.2, 0.2, 0.1]}}, "backward": {"rev-vdW-DF2_zero_point_change_to_the_top_eV": -0.02, "rev-vdW-DF2_prefactor_over_the_top_at_300_°C_per_s": "4.1e+12", "log10_rate_constant_per_s": {"rev-vdW-DF2": [-1.1, 1.3, 3.0], "r²SCAN+rVV10": [-3.1, -0.3, 1.6], "optB88-vdW": [-1.3, 1.2, 2.9], "RPBE": [-0.2, 2.1, 3.6], "range": [2.9, 2.4, 2.0], "range_without_RPBE": [2.0, 1.6, 1.4]}}}, "in_rev-vdW-DF2": {"apart": {"CF*": "C to 3 Ru", "C*": "C to 3 Ru", "F*": "F to 3 Ru"}, "along_the_path": {"before": {"eV_against_the_top_on_the_structures_mesh": -0.97, "parting_C1–F2_Å": 1.34, "bonded": "C to 3 Ru"}, "top": {"eV_against_the_top_on_the_structures_mesh": 0.0, "parting_C1–F2_Å": 1.8, "bonded": "C to 3 Ru; F to 1 Ru"}, "after": {"eV_against_the_top_on_the_structures_mesh": -1.17, "parting_C1–F2_Å": 3.42, "bonded": "C to 3 Ru; F to 3 Ru"}}, "at_the_top": {"bonds_to_the_slab_Å": {"C1–Ru(s)": [1.92, 1.92, 2.0], "F2–Ru(s)": [2.16]}, "bader_charge_e": -0.89, "bader_charges_e": {"C1": -0.35, "F2": -0.53}, "work_function_eV": {"clean": 5.3, "with_it": 5.67}, "d_band_centre_of_the_bonded_atoms_when_clean_eV": -1.46, "largest_move_of_a_slab_atom_Å": 0.13, "wavenumbers_cm-1": "252i 108 328 428 490 555", "structure_Å": "C1 0.00 0.00 1.08; F2 -0.01 1.41 2.20; Ru(s) -1.45 -0.76 0.08; Ru(s) 1.44 -0.76 0.07; Ru(s) 0.00 1.72 0.06"}}, "run_times": ["a search for a fragment's poses with the learned potential PET-MAD (66 atoms): 80 s on 16 vCPUs (AMD EPYC).", "a search for a step's saddles with the learned potential PET-MAD (66 atoms): 591 s on 16 vCPUs (AMD EPYC).", "rev-vdW-DF2 search for a saddle and its ends in our DFT code, with the learned potential PET-MAD choosing the steps (66 atoms): 469 s on 16 vCPUs (AMD EPYC).", "rev-vdW-DF2 relaxation of a slab in our DFT code (64 atoms): 29 s on 16 vCPUs (AMD EPYC).", "rev-vdW-DF2 single point on a slab in our DFT code, with a search for lower electronic states, 3 runs (64 to 66 atoms): 16 to 322 s each on 16 vCPUs (AMD EPYC).", "r²SCAN+rVV10 single point on a slab in our DFT code, with a search for lower electronic states, 2 runs (64 to 66 atoms): 130 to 145 s each on 16 vCPUs (AMD EPYC).", "optB88-vdW single point on a slab in our DFT code, with a search for lower electronic states, 2 runs (64 to 66 atoms): 32 to 82 s each on 16 vCPUs (AMD EPYC).", "RPBE single point on a slab in our DFT code, with a search for lower electronic states, 2 runs (64 to 66 atoms): 24 to 47 s each on 16 vCPUs (AMD EPYC).", "searches for saddles and their ends with a learned potential, and not DFT (66 atoms): 14 s on one shared H100.", "rev-vdW-DF2 force constants of an adsorbate by finite differences in our DFT code (66 atoms): 217 s on 16 vCPUs (AMD EPYC)."]}